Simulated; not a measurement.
{"series": "recombinative desorption, as the site's atoms change (reaction: I* + H* → HI(g); crystal: Si; face: (001)-2×1; cover of the other sites: H; site: neighbouring atoms of two dimers in one row)", "what_changes": "the site's atoms", "about": "These values are gathered from the members' own records, and the series may have further members that aren't given here. A pair of members is compared in the methods that have both. The methods disagree on it if two put it in opposite orders, each by more than any stated margin, and it's otherwise too close to tell if one is within that margin. Signs are counted likewise. A percentage is null where the mean size is within the margin. Agreement between methods doesn't show that they're right.", "quantities": [{"quantity": "the largest rise on the whole way from the reactants to the products, any desorption included, in eV", "methods_and_checks": ["Plane-wave PAW DFT on slabs in VASP 6.6.1, with no zero-point terms. A learned potential proposed the structures, r²SCAN+rVV10 converged them, and any other method is a single point on those. This sort of step missed our check against measurements. Against 6 measured barriers to the desorption of H₂ from Si, Ge and diamond, and of HCl and HBr from Ge, with zero-point terms added and the lowest of our mechanisms for each, r²SCAN+rVV10 was off by 0.33 eV on average (15% of their mean size), and too high in 4. On the same structures the error was 0.34 eV (15%) in HSE06-D3(BJ), 0.43 eV (19%) in rev-vdW-DF2, 0.49 eV (21%) in RPBE. Of 8 differences over 0.3 eV between those cases, r²SCAN+rVV10 had the right sign in 8, and was off by 0.63 eV (39%) on average. Most of the references rest on desorption peaks with an assumed prefactor, and are uncertain by about 15%. The largest misses, on diamond, are each for one mechanism. These checks, and any counts of repeated searches, are from calculations in our DFT code, another code. On our DFT code's structures for 81 cases, VASP's barriers and energies differed from that code's by a mean 0.016 eV in r²SCAN+rVV10 (1.4% of their mean size), by 0.009 eV or less in HSE06-D3(BJ) and RPBE (under 1%), and by 0.031 eV in rev-vdW-DF2 (3%). In the 38 quickest of 64 cases that were repeated whole, r²SCAN+rVV10's values differed by a median 0.013 eV (1%). But three of those searches ended with another path or site, and had values up to fourfold, or 1.5 eV, apart. RPBE has no dispersion term, so can put a state that dispersion binds, as it does a large adsorbed molecule, far too high. The methods' agreement is therefore also counted without it."], "members": [{"member": "at neighbouring atoms of two dimers in one row (Si–I and Ge–H)", "note": "No saddle was found.", "r²SCAN+rVV10": 2.97, "HSE06-D3(BJ)": 3.1, "rev-vdW-DF2": 2.9, "RPBE": 2.43}, {"member": "at neighbouring atoms of two dimers in one row (Si–I and Si–H)", "note": "No saddle was found.", "r²SCAN+rVV10": 3.27, "HSE06-D3(BJ)": 3.37, "rev-vdW-DF2": 3.24, "RPBE": 2.77}], "agreement": {"margin": 0.03, "all methods but RPBE": {"on_each_member's_sign": {"agree": 2, "disagree": 0}, "on_each_pair's_order": {"agree": 1, "disagree": 0}}, "all methods": {"on_each_member's_sign": {"agree": 2, "disagree": 0}, "on_each_pair's_order": {"agree": 1, "disagree": 0}}, "HSE06-D3(BJ) against r²SCAN+rVV10": {"on_each_member's_sign": {"agree": 2, "disagree": 0}, "on_each_pair's_order": {"agree": 1, "disagree": 0}, "mean_difference": 0.115, "mean_absolute_difference_as_percent_of_the_mean_size": 3.7, "mean_absolute_difference_in_changes_between_members_as_percent_of_their_mean_size": 10.0}, "rev-vdW-DF2 against r²SCAN+rVV10": {"on_each_member's_sign": {"agree": 2, "disagree": 0}, "on_each_pair's_order": {"agree": 1, "disagree": 0}, "mean_difference": -0.05, "mean_absolute_difference_as_percent_of_the_mean_size": 1.6, "mean_absolute_difference_in_changes_between_members_as_percent_of_their_mean_size": 13.3}, "RPBE against r²SCAN+rVV10": {"on_each_member's_sign": {"agree": 2, "disagree": 0}, "on_each_pair's_order": {"agree": 1, "disagree": 0}, "mean_difference": -0.52, "mean_absolute_difference_as_percent_of_the_mean_size": 16.7, "mean_absolute_difference_in_changes_between_members_as_percent_of_their_mean_size": 13.3}}}, {"quantity": "the reaction energy, in eV", "methods_and_checks": ["Plane-wave PAW DFT on slabs in VASP 6.6.1, with no zero-point terms. A learned potential proposed the structures, r²SCAN+rVV10 converged them, and any other method is a single point on those. This sort of step missed our check against measurements. Against 6 measured barriers to the desorption of H₂ from Si, Ge and diamond, and of HCl and HBr from Ge, with zero-point terms added and the lowest of our mechanisms for each, r²SCAN+rVV10 was off by 0.33 eV on average (15% of their mean size), and too high in 4. On the same structures the error was 0.34 eV (15%) in HSE06-D3(BJ), 0.43 eV (19%) in rev-vdW-DF2, 0.49 eV (21%) in RPBE. Of 8 differences over 0.3 eV between those cases, r²SCAN+rVV10 had the right sign in 8, and was off by 0.63 eV (39%) on average. Most of the references rest on desorption peaks with an assumed prefactor, and are uncertain by about 15%. The largest misses, on diamond, are each for one mechanism. These checks, and any counts of repeated searches, are from calculations in our DFT code, another code. On our DFT code's structures for 81 cases, VASP's barriers and energies differed from that code's by a mean 0.016 eV in r²SCAN+rVV10 (1.4% of their mean size), by 0.009 eV or less in HSE06-D3(BJ) and RPBE (under 1%), and by 0.031 eV in rev-vdW-DF2 (3%). In the 38 quickest of 64 cases that were repeated whole, r²SCAN+rVV10's values differed by a median 0.013 eV (1%). But three of those searches ended with another path or site, and had values up to fourfold, or 1.5 eV, apart. RPBE has no dispersion term, so can put a state that dispersion binds, as it does a large adsorbed molecule, far too high. The methods' agreement is therefore also counted without it."], "members": [{"member": "at neighbouring atoms of two dimers in one row (Si–I and Ge–H)", "r²SCAN+rVV10": 2.97, "HSE06-D3(BJ)": 3.1, "rev-vdW-DF2": 2.9, "RPBE": 2.43}, {"member": "at neighbouring atoms of two dimers in one row (Si–I and Si–H)", "r²SCAN+rVV10": 3.27, "HSE06-D3(BJ)": 3.37, "rev-vdW-DF2": 3.24, "RPBE": 2.77}], "agreement": {"margin": 0.03, "all methods but RPBE": {"on_each_member's_sign": {"agree": 2, "disagree": 0}, "on_each_pair's_order": {"agree": 1, "disagree": 0}}, "all methods": {"on_each_member's_sign": {"agree": 2, "disagree": 0}, "on_each_pair's_order": {"agree": 1, "disagree": 0}}, "HSE06-D3(BJ) against r²SCAN+rVV10": {"on_each_member's_sign": {"agree": 2, "disagree": 0}, "on_each_pair's_order": {"agree": 1, "disagree": 0}, "mean_difference": 0.115, "mean_absolute_difference_as_percent_of_the_mean_size": 3.7, "mean_absolute_difference_in_changes_between_members_as_percent_of_their_mean_size": 10.0}, "rev-vdW-DF2 against r²SCAN+rVV10": {"on_each_member's_sign": {"agree": 2, "disagree": 0}, "on_each_pair's_order": {"agree": 1, "disagree": 0}, "mean_difference": -0.05, "mean_absolute_difference_as_percent_of_the_mean_size": 1.6, "mean_absolute_difference_in_changes_between_members_as_percent_of_their_mean_size": 13.3}, "RPBE against r²SCAN+rVV10": {"on_each_member's_sign": {"agree": 2, "disagree": 0}, "on_each_pair's_order": {"agree": 1, "disagree": 0}, "mean_difference": -0.52, "mean_absolute_difference_as_percent_of_the_mean_size": 16.7, "mean_absolute_difference_in_changes_between_members_as_percent_of_their_mean_size": 13.3}}}]}